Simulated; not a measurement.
{"formula": "Pd3Si", "space_group": "Pnma", "property": "relaxed structure and ground state", "method": {"name": "HSEsol", "program": "dft", "in_general": "The crystal is relaxed with density functional theory in a plane-wave PAW code, using HSEsol, a hybrid of PBEsol with a quarter of exact exchange at short range, with spin. DFT starts from a learned potential's guess (PET-MAD or PET-OMat) where that lies near the starting structure, and from the starting structure too where the guess goes far. A few collinear magnetic orders are tried wherever a moment survives, and the relaxation keeps the starting symmetry unless such an order lowers it. All this is at 0 K, for perfectly ordered crystals, without zero-point energy, spin–orbit coupling, a Hubbard U or long-range dispersion forces. Here r²SCAN relaxes each crystal first and searches its magnetic orders. HSEsol then relaxes it again on a coarser k-mesh, and its energy is corrected to the usual mesh by the change that r²SCAN shows between the two. In HSE06, where we tested it, that leaves an error of about 2 meV per atom in an insulator, and up to 20 in a metal. Where both functionals give a crystal no moments and a gap of over 0.15 eV, and r²SCAN shows that the coarser mesh displaces its structure, that is corrected in the same way.", "caveats": ["HSEsol keeps HSE06's screening length, which HSE06's authors chose partly by its agreement with 13 solids' measured band gaps."]}, "notes": ["HSEsol began from r²SCAN's result, and ran on a coarser k-mesh. Its energy is corrected to the usual mesh by the change that r²SCAN shows between the two, which in a metal leaves it uncertain by 5 to 20 meV per atom."], "structure": {"cell": {"a": 5.758, "b": 7.502, "c": 5.204}, "sites": [["Pd", "4c", 0.0071, 0.25, 0.1004], ["Pd", "8d", 0.1782, 0.0526, 0.6763], ["Si", "4c", 0.3936, 0.25, 0.9659]], "relaxed_in": "HSEsol", "starting_structure": "a calculated one from the Materials Project", "before_relaxation": {"space_group": "Pnma", "cell": {"a": 5.823, "b": 7.556, "c": 5.292}, "sites": [["Pd", "4c", 0.0054, 0.25, 0.0965], ["Pd", "8d", 0.1783, 0.0521, 0.6769], ["Si", "4c", 0.394, 0.25, 0.9701]]}}, "values": {"volume_Å3_per_atom": 14.05, "density_g_per_cm3": 10.26, "formation_energy_eV_per_atom": -0.773, "band_gap_eV": 0.0, "magnetic_order": "none"}, "notes_on_the_results": {"notes": ["Relaxed Pd₃Si: space group Pnma, 16 atoms in the primitive cell, 14.05 Å³ per atom, 10.26 g/cm³", "Neighbours: Pd1 has 2 Si at 2.33 and 2.35 Å (124° apart) and 8 Pd at 2.76 to 2.93 Å. Pd2 has 3 Si (1 at 2.33, 1 at 2.45 and 1 at 2.55 Å) and 10 Pd at 2.76 to 2.98 Å. Si has 8 Pd at 2.33 to 2.55 Å. The shortest Si–Si distance is 3.65 Å.", "DFT ends in this structure both from the starting structure and from a learned potential's guess. Those two relaxations were in r²SCAN, from whose result HSEsol went on.", "Formation energy: −0.773 eV per atom, from fcc Pd (space group Fm-3m, ferromagnetic in the lowest state that our search found in HSEsol, unlike the real metal) and Si (space group Fd-3m).", "Magnetism: no moments. No lower state with moments came from a search in r²SCAN, or from a start with high spins in HSEsol.", "r²SCAN had relaxed the crystal to 14.51 Å³ per atom.", "Band gap (HSEsol): none, so it is a metal."]}, "run_times": {"this_calculation": ["r²SCAN single point, 4 runs (16 atoms): from 10 s (64 k-points) to 21 s (54 k-points, spin-polarised) on 4 vCPUs (AMD EPYC), summing to 64 s.", "r²SCAN single point, 4 runs (16 atoms): from 10 s (144 k-points, spin-polarised, light settings) to 10 s (420 k-points) on 16 vCPUs (AMD EPYC), summing to 40 s.", "r²SCAN relaxation, 3 runs (16 atoms): from 7 s (180 k-points, 2 steps) to 17 s (180 k-points, 7 steps) on 16 vCPUs (AMD EPYC), summing to 33 s.", "HSEsol single point (16 atoms, 64 k-points): 98 s on 16 vCPUs (AMD EPYC).", "HSEsol single point, 2 runs (16 atoms, 64 k-points, spin-polarised): 2.6 to 3.6 min each on 32 vCPUs.", "HSEsol relaxation (16 atoms, 64 k-points, 6 steps): 13 min on 16 vCPUs (AMD EPYC).", "Together these used 7.6 vCPU-hours."]}}